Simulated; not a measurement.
{"formula": "Pb2RuO5", "space_group": "I4mm", "property": "refractive index and optical absorption", "method": {"name": "r²SCAN+rVV10 by independent particles, moved to HSE06's gap, without excitons, local fields, phonons or spin–orbit coupling", "program": "dft"}, "notes": ["The onsets share the error of HSE06's gap. In our tests on 13 compounds of Ru, Rh or Os without moments, to which it gave under 2.3 eV, HSE06's gap was always wider than the measured one, by 0.35 eV on average.", "Coordinates of k are in the reciprocal axes of the conventional cell."], "caution": "Some of these results are doubtful; see the notes after them.", "structure": {"cell": {"a": 5.739, "c": 8.485}, "sites": [["Pb", "4b", 0, 0.5, 0], ["Ru", "2a", 0, 0, 0.2175], ["O", "2a", 0, 0, 0.4171], ["O", "8c", 0.2168, 0.2168, 0.1408]], "relaxed_in": "r²SCAN+rVV10", "starting_structure": "a calculated one from the Alexandria database"}, "values": {"refractive_index_at_long_wavelengths": 2.32, "electronic_permittivity": 5.36, "refractive_index_at_589_nm": 2.62, "refractive_index_at_589_nm_by_polarisation": {"across c": 2.67, "along c": 2.51}, "birefringence_at_long_wavelengths": 0.091, "birefringence_at_589_nm": 0.158, "abbe_number": null, "onset_of_direct_absorption_at_1_per_μm_eV": 2.2, "onset_above_band_gap_eV": 0.06, "onset_of_direct_absorption_at_10_per_μm_eV": 2.38, "direct_absorption_at_589_nm_per_μm": 0, "efficiency_of_an_ideal_solar_cell_0.5_μm_thick_by_direct_absorption_percent": 15.1}, "ground_state": {"method": "r²SCAN+rVV10", "program": "dft", "energy_above_hull_meV_per_atom": 116, "magnetic_order": "none"}, "notes_on_the_results": {"notes": ["The shift to HSE06's gap, of 1.10 eV, is probably set by d or f levels. It would then be false for the other transitions, and this spectrum far from the real one.", "Every transition is moved up by 1.10 eV, which makes the least direct gap 2.17 eV, as in HSE06. The band gap in HSE06 is 2.14 eV, and without phonons nothing is absorbed between the two.", "The transition across r²SCAN+rVV10's least direct gap, at the zone-boundary point k = (0, 0, 1), is forbidden or nearly so: its Kane energy 2|p|²/m is under 0.01 eV. No transition at that point up to 3.0 eV higher has a mean Kane energy of 1 eV.", "The polarisations' onsets lie close together: their spread, from where one reaches 1 per μm to where all do, is 0.02 eV.", "Up to 9 eV, the mean ε₂, smoothed by 0.1 eV, has 5 peaks, of which the lowest in energy and the most prominent are 3.5 at 2.5 eV, 6.2 at 5.3 eV, 8.5 at 6.5 eV and 7.6 at 8.2 eV.", "The mean index doesn't rise from 656 nm to 486, where it is 2.50 and 2.04, so it has no Abbe number.", "Sunlight (AM1.5G) offers 11.6 mA/cm² above the band gap of 2.14 eV, of which a film 500 nm thick on a mirror, with no reflection at its front, absorbs 8.9. With only the radiative loss of a perfect absorber with that gap, a film's efficiency would be 15.1%. That is as uncertain as the absorption near the edge.", "The shift exceeds the gap that it corrects, so the strength of the absorption near the edge is uncertain. Local fields would lower the index and the absorption most for light polarised perpendicular to its layers. In our tests on four layered semiconductors, that index less the one within the layers was 0.2 to 0.6 too high, so a large birefringence may be half the real one, and a small one many times too small or of the wrong sign. If p, d or f levels of Pb form a band edge, spin–orbit coupling mixes them, which can brighten a weak or forbidden transition, though not one that parity forbids.", "Spin–orbit coupling, which is left out, narrows the least direct gap by 0.10 eV, and may move the onsets by as much. The absorption at 589 nm could then be much stronger.", "The remaining notes are on the crystal's structure and ground state.", "At its size, the gap in r²SCAN+rVV10 is typically 20 to 40% too narrow, by our tests, and can be under half the real one."], "on_the_method": {"known_error": "In our test on pyrite, in which so large a shift was set by d levels, this method put the edge of absorption over 1 eV too high."}}, "run_times": {"this_property": ["HSE06 single point with band energies (8 atoms, 5×5×5 k-mesh, bands at 4 k-points): 31 s on 16 vCPUs (Intel Xeon).", "r²SCAN+rVV10 single point with independent-particle optics (8 atoms, 5×5×5 k-mesh, 71 bands, k·p interpolation between the k-points): 43 s on 4 vCPUs (Intel Xeon).", "r²SCAN+rVV10 single point with independent-particle optics (8 atoms, 5×5×5 k-mesh, 1 k-point for the optics, 17 empty bands): 26 s on 4 vCPUs (Intel Xeon).", "Together these used 13 vCPU-minutes."]}}